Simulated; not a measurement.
{"property": "core-level binding energies and their shifts (XPS)", "surface": "α-cristobalite SiO₂(101) with 4.9 single silanols per nm²", "species": "What this step leaves on the surface.", "step": "Co-reactant's ligand exchange, on α-cristobalite SiO₂(101) with 4.9 single silanols per nm²: first CoCp₂ binds at O–H and loses Cp as CpH; and in this step HCOOH replaces the grafted group's Cp with O₂CH, releasing CpH", "equation": "O–Co(C₅H₅)* + HCOOH → O–Co(O₂CH)* + CpH", "notation": "A star marks what is bound to the surface. The atoms before a grafted atom count the surface's hydrogens that its ligands have taken, and it may be bonded to more. Cp is cyclopentadienyl.", "molecules": ["CoCp₂, bis(cyclopentadienyl)cobalt", "HCOOH, formic acid", "CpH, cyclopentadiene"], "structure_from": "r²SCAN+rVV10 in our DFT code relaxed it, after a search with a learned potential. In that functional the step's energy is +0.02 eV, where a negative one is downhill. That doesn't show that the step occurs, and the product may have lower forms.", "series": ["Core levels after a step on α-cristobalite SiO₂(101) with 4.9 single silanols per nm²: first M(C₅H₅)₂ binds at O–H and loses Cp as CpH; and in this step HCOOH replaces the grafted group's Cp with O₂CH, releasing CpH, changing the central atom M", "Core levels after a step on α-cristobalite SiO₂(101) with 4.9 single silanols per nm²: first CoL₂ binds at O–H and loses L as HL; and in this step HCOOH replaces the grafted group's L with O₂CH, releasing HL, changing the ligand L", "Core levels after a step on α-cristobalite SiO₂(101) with 4.9 single silanols per nm²: first CoCp₂ binds at O–H and loses Cp as CpH; and in this step HY replaces the grafted group's Cp with Y, releasing CpH, changing the molecule HY"], "slab": "The slab was cut from the bulk crystal, with two sheets of tetrahedra. Its lowest layers are held at the bulk's places, and their cut bonds are capped with H. Its top was annealed with the learned potential PET-MAD-S 1.6, and r²SCAN+rVV10 then chose among several forms. Here its cell has 66 O, 32 Si, 16 H, Co and C in all, on 1.63 nm², which makes 0.61 of the added species per nm².", "definition": "A binding energy is the energy that takes one electron out of that atom's core shell, with the other electrons relaxed and the nuclei held, as in the main line of an X-ray photoelectron spectrum (XPS). It counts from the clean face's vacuum level, with the substrate's own lines held where they are on the clean face, as spectra are aligned in practice. A measured spectrum counts from the sample's Fermi level, and so lies several eV lower, so it's the distances between the lines here, the substrate's included, that compare with one. A shift is this line less the other, so that a positive one is a higher binding energy. Its initial-state part is the change in the depth of the shell's Kohn–Sham level without a hole, and its final-state part is the rest, which is negative where the hole is better screened. Satellites, multiplets and vibrations are left out.", "method": "Plane-wave PAW DFT in VASP 6.6.1, in r²SCAN, HSE06 and PBEsol, all on that one structure, with a cutoff of 450 eV, real-space projectors, Gaussian smearing of 0.05 eV, the Γ point, and the Coulomb kernel cut off across the vacuum. The PAW files are O, Si_GW, H, Co and C. Each energy is the difference of two self-consistent total energies, with and without the hole (ΔSCF). The hole is spherical and has no spin, and the rest of the core is frozen. The runs are spin-polarised, with the total moment held at 3 μB. The electron leaves the slab. Our own classical correction turns the thin slab, with a hole in every cell, into a thick solid with one hole. It treats the hole as a charge in a layered dielectric (after Komsa and Pasquarello, Phys. Rev. Lett. 110, 095505, 2013), whose permittivity is the slab's own answer to a field in r²SCAN. With a hole the bands' fillings are held, with few or no empty bands, so VASP's warnings of too few bands and of their order are expected. The energy is minimised until a step gains under 3 meV, or for at most 21 steps (twice, if those still gain over 30), in PBEsol from the ground state's orbitals, and then in each other functional from the last one's. That aims at the state which grows out of the ground state, though where the hole pulls an empty level down, electrons can drift into it. Charges are Bader's, from critic2, and count the hole's own. They're only a rough guide to a shift, since a hole makes its atom's basin swell, and the border between two atoms of one element moves easily. So a species' gain of Bader electrons overstates what the hole draws from the slab, most of all where its atom is bonded to the surface. A bond here is a distance within about 0.4 Å of the sum of two covalent radii.", "scale": "The calculation gives only differences, so each functional is made to match one measured line of each element, which no shift depends on: Co 2p3/2 at 778.06 eV from the Fermi level in CoTe₂ (as given by Shelke et al., 2025), with HSE06 made to match r²SCAN on CoCp(CO)2 gas instead; O 1s at 539.9 eV in H2O gas (as given by Ozaki et al., 2016); C 1s at 290.84 eV in CH4 gas (as given by Wang and Chong, 2025); Si 2p3/2 at 107.1 eV in SiH4 gas (our estimate from the 107.3 eV that Ozaki et al., 2016 give for Si 2p, which we take for the doublet's centre). ", "known_errors": "Our lab check was on OH, water and small molecules on oxides, half of them on TiO₂. r²SCAN missed 14 measured shifts between two lines of one element in one sample by 0.30 eV on average, or 11% of their mean size (HSE06 by 0.31 eV and PBEsol by 0.29 eV), and by 1.1 at most, and had the right sign in 14 of the 14 of 0.2 eV or more. It missed 4 distances between lines of unlike elements by 0.34 eV on average, or 0.16% (HSE06 by 0.26 eV and PBEsol by 0.53 eV), and by 0.5 at most. That met our own marks. It had no case like this one, with such a species on this sort of substrate, so these values' errors may be larger. A transition metal's own line in a compound is less sure: r²SCAN missed 6 measured shifts of Ti, Cr, Fe and Co between gases by 0.45 eV on average, or 18% (HSE06 by 0.30 eV). The scale of Co is set in a metallic crystal, and carries over to other materials less well. On such scales r²SCAN's binding energies of gases were off from measurements by -0.1 to +0.1 eV for Sn, -1.2 to -0.3 eV for Ti, -1.1 to -0.3 eV for Cr, +0.3 to +0.4 eV for Fe and +0.2 to +0.9 eV for Co (at most 0.3%), and no other element was tested. A distance between such a line and another element's has that error too, and shifts between like compounds should be surer. On the molecules by which we chose the PAW files, r²SCAN's shifts differed on average from those of all-electron PySCF, whose whole core relaxes, by 0.04 eV for Co (5%; 2 molecules; 0.17 eV in the final-state part alone), 0.03 eV for O (2%; 8 molecules; 0.05 eV in the final-state part alone), 0.05 eV for C (1%; 10 molecules; 0.03 eV in the final-state part alone) and 0.18 eV for Si (7%; 6 molecules; 0.11 eV in the final-state part alone). In tests on a few insulators and semiconductors, a line moved by 0.03 eV on average and 0.16 at most with the holes twice as far apart, at the same coverage (21 holes, in PBEsol); by 0.03 eV on average and 0.10 at most with a thicker slab (9 holes, in PBEsol); by 0.01 eV on average and 0.08 at most with a finer k-mesh (15 holes, in PBEsol); by 0.03 eV on average and 0.13 at most with a cutoff of 600 eV and exact projectors (9 holes, in r²SCAN). Between our thin slabs of one compound, the distance of the substrate's own lines from each other varies by up to about 0.4 eV (0.7 in SrTiO₃). No shift of a surface species from a free molecule was checked against measurements, and such a one also has the error of the face's vacuum level. The lines are for this coverage, and include the field of the species in the other cells. In three PBEsol tests outside metals, a quarter of the coverage moved a line by 0.14 to 0.37 eV, or 14 to 27% of the species' change to the vacuum level. A line also depends on its structure: bonds 0.02 Å shorter moved one molecule's Hf 4f by 0.22 eV.", "substrate": {"about": "Its own lines are of a hole on one atom near the clean slab's middle, which is only 4 Å under its outermost atoms, moved by their initial-state shifts to the mean of that element's atoms there.", "binding_energy_eV": {"Si 2p3/2": {"r²SCAN": 108.64, "HSE06": 108.69, "PBEsol": 108.4}, "O 1s": {"r²SCAN": 537.97, "HSE06": 537.95, "PBEsol": 537.94}}, "electronic_permittivity_in_the_slab's_middle_in_r²SCAN": 2.2, "change_of_the_vacuum_level_from_the_clean_face's_in_r²SCAN_eV": -0.13}, "lines": [{"line": "Co 2p3/2", "atom": "Co1", "which_is": "Co in CHCoO2, bonded to 2 O and C, and to 2 O of the surface", "atoms_like_it_with_itself": 1, "bond_lengths_ang": {"O": [2.05, 2.06], "C": [2.37], "surface O": [1.83, 2.06]}, "height_over_the_clean_face's_outermost_heavy_atom_ang": 0.7, "rerun": "One of its first runs failed, stalled or didn't settle. So r²SCAN and HSE06 were run again from r²SCAN's own ground state, and those are the values here. PBEsol's correction for the images takes the new dipole too. At first r²SCAN gave 787.74 eV.", "doubt": "Its energy was slow to settle, probably as electrons drifted into a level that the hole pulls down. So every functional's value may include some or all of that transfer, and a measured line may be split, or lie higher. The atom has a moment, so its measured line is split by the hole's spin, and this is only about the mean of those parts. The functionals differ by over 1 eV, which is far more than usual.", "binding_energy_eV": {"r²SCAN": 787.73, "HSE06": 789.0, "PBEsol": 786.88}, "shifts": [{"from": "free CoCp(CO)2's Co bonded to 7 C", "eV": {"r²SCAN": 1.26, "HSE06": 2.52, "PBEsol": 0.45}, "initial-state_part_in_r²SCAN_eV": 0.24, "final-state_part_in_r²SCAN_eV": 1.02}], "in_r²SCAN": {"bader_charge_without_and_with_the_hole_e": [1.31, 1.21], "species'_gain_of_bader_electrons_with_the_hole": 0.69, "moment_without_and_with_the_hole_muB": [2.66, 1.61], "correction_for_the_hole's_images_already_included_eV": 2.08}}, {"line": "O 1s", "atom": "O2", "which_is": "O in CHCoO2, bonded to C and Co", "atoms_like_it_with_itself": 2, "bond_lengths_ang": {"C": [1.25], "Co": [2.05]}, "height_over_the_clean_face's_outermost_heavy_atom_ang": 2.7, "binding_energy_eV": {"r²SCAN": 538.11, "HSE06": 538.14, "PBEsol": 538.13}, "shifts": [{"from": "the substrate's own line", "eV": {"r²SCAN": 0.13, "HSE06": 0.19, "PBEsol": 0.19}, "initial-state_part_in_r²SCAN_eV": 0.15, "final-state_part_in_r²SCAN_eV": -0.02}, {"from": "free HCOOH's O bonded to C", "eV": {"r²SCAN": -0.77, "HSE06": -0.73, "PBEsol": -0.83}, "initial-state_part_in_r²SCAN_eV": 0.63, "final-state_part_in_r²SCAN_eV": -1.4}], "in_r²SCAN": {"bader_charge_without_and_with_the_hole_e": [-1.2, -0.68], "species'_gain_of_bader_electrons_with_the_hole": 0.2, "range_of_the_like_atoms'_initial-state_shifts_from_this_one_eV": [0.0, 0.1], "correction_for_the_hole's_images_already_included_eV": 2.29}}, {"line": "C 1s", "atom": "C3", "which_is": "C in CHCoO2, bonded to H, 2 O and Co", "atoms_like_it_with_itself": 1, "bond_lengths_ang": {"H": [1.1], "O": [1.25, 1.27], "Co": [2.37]}, "height_over_the_clean_face's_outermost_heavy_atom_ang": 2.6, "doubt": "Its energy was slow to settle, probably as electrons drifted into a level that the hole pulls down. So every functional's value may include some or all of that transfer, and a measured line may be split, or lie higher. ", "binding_energy_eV": {"r²SCAN": 294.39, "HSE06": 294.9, "PBEsol": 294.12}, "shifts": [{"from": "free HCOOH's C bonded to H and 2 O", "eV": {"r²SCAN": -1.34, "HSE06": -1.02, "PBEsol": -1.47}, "initial-state_part_in_r²SCAN_eV": 0.31, "final-state_part_in_r²SCAN_eV": -1.65}], "in_r²SCAN": {"bader_charge_without_and_with_the_hole_e": [1.65, 0.44], "species'_gain_of_bader_electrons_with_the_hole": 0.29, "moment_without_and_with_the_hole_muB": [0.01, -0.11], "correction_for_the_hole's_images_already_included_eV": 2.22}}, {"line": "O 1s", "atom": "O4", "which_is": "surface O bonded to H and Si, and to Co of the species", "atoms_like_it_with_itself": 1, "bond_lengths_ang": {"H": [0.97], "Si": [1.67], "species Co": [2.06]}, "height_over_the_clean_face's_outermost_heavy_atom_ang": 0.0, "binding_energy_eV": {"r²SCAN": 539.62, "HSE06": 539.69, "PBEsol": 539.47}, "shifts": [{"from": "the substrate's own line", "eV": {"r²SCAN": 1.64, "HSE06": 1.73, "PBEsol": 1.53}, "initial-state_part_in_r²SCAN_eV": 1.42, "final-state_part_in_r²SCAN_eV": 0.22}], "in_r²SCAN": {"bader_charge_without_and_with_the_hole_e": [-1.45, -0.89], "correction_for_the_hole's_images_already_included_eV": 2.04}}, {"line": "O 1s", "atom": "O5", "which_is": "surface O bonded to Si, and to Co of the species", "atoms_like_it_with_itself": 1, "bond_lengths_ang": {"Si": [1.58], "species Co": [1.83]}, "height_over_the_clean_face's_outermost_heavy_atom_ang": -0.3, "binding_energy_eV": {"r²SCAN": 536.21, "HSE06": 536.17, "PBEsol": 536.31}, "shifts": [{"from": "the substrate's own line", "eV": {"r²SCAN": -1.76, "HSE06": -1.78, "PBEsol": -1.63}, "initial-state_part_in_r²SCAN_eV": -1.22, "final-state_part_in_r²SCAN_eV": -0.54}], "in_r²SCAN": {"bader_charge_without_and_with_the_hole_e": [-1.45, -0.83], "correction_for_the_hole's_images_already_included_eV": 2.05}}], "agreement_of_the_functionals": {"shifts_whose_sign_they_agree_on": 6, "shifts_whose_sign_they_disagree_on": 0, "their_mean_span": "0.51 eV, or 44% of the shifts' mean size"}, "clean_face's_top_atoms'_binding_energies_in_r²SCAN_eV": ["O bonded to H and Si, 0.3 Å deep: 538.52", "O bonded to 2 Si, 1.3 Å deep: 538.13", "O bonded to 2 Si, 1.9 Å deep: 538.04", "O bonded to 2 Si, 2.9 Å deep: 537.98"], "structure": {"about": "In Å, with z along the outward normal. The atoms with lines are numbered, and the rest of the species and the slab's nearest atoms follow.", "cell_ang": [[12.857, 0.0, 0.0], [-2.052, 12.692, 0.0], [0.0, 0.0, 22.0]], "atoms": ["Co1 0.00 0.00 0.00", "O2 0.30 0.04 2.03", "C3 0.27 1.29 1.96", "O4 1.89 -0.38 -0.73", "O5 -1.42 -0.63 -0.96", "O 0.10 1.88 0.84", "H 0.39 1.90 2.87", "H 2.18 -1.31 -0.67", "Si -1.64 -1.21 -2.42", "Si 2.20 0.41 -2.16", "H -1.18 2.73 -0.01", "O 0.84 1.23 -2.42", "O 2.41 -0.71 -3.29", "O -1.16 -0.13 -3.56", "O -0.78 -2.58 -2.64", "O -3.18 -1.65 -2.74", "O 3.45 1.41 -2.02", "O -1.90 3.04 -0.60", "O 2.34 -3.59 -1.05", "Si -0.35 1.26 -3.55", "O 4.56 -1.91 -2.45", "H 3.23 -3.69 -0.68"]}, "run_times": ["the ground state of a slab in VASP, in PBEsol and then r²SCAN and then HSE06, with its answer to a field (116 atoms): 3,934 s on 16 vCPUs (AMD EPYC).", "a core hole of a slab in VASP, in PBEsol and then r²SCAN and then HSE06, 5 runs (116 atoms): 1,301 to 2,032 s each on 16 vCPUs (AMD EPYC, Intel Xeon).", "a core hole of a slab in VASP, in r²SCAN and then HSE06 (116 atoms): 2,310 s on 16 vCPUs (Intel Xeon)."]}